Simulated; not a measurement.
{"formula": "Sn(PO4)F", "space_group": "Pnma", "property": "band gap under pressure", "method": {"name": "r²SCAN, from cells of slightly less and more volume with the shape and atoms relaxed, at 0 K", "program": "dft", "known_error": "In our tests of r²SCAN on nine mostly stiff crystals without moments, the gap's dE/d ln V was on average 1.0 eV from the measured one and its dE/dP 7 meV per GPa, though a soft crystal's error per GPa can be many times that."}, "notes": ["The slopes leave out spin–orbit coupling, which can change them.", "The remaining notes are on the crystal's structure and ground state.", "The gap in r²SCAN is typically 20 to 30% too narrow, by our tests."], "caution": "Some of these results are doubtful; see the notes after them.", "structure": {"cell": {"a": 7.731, "b": 6.4, "c": 7.254}, "sites": [["Sn", "4c", 0.1264, 0.25, 0.248], ["P", "4c", 0.3732, 0.25, 0.6285], ["O", "4c", 0.0399, 0.25, 0.9872], ["O", "4c", 0.2111, 0.25, 0.5077], ["O", "8d", 0.1284, 0.5607, 0.2575], ["F", "4c", 0.3775, 0.25, 0.1536]], "relaxed_in": "r²SCAN", "starting_structure": "a calculated one from the Materials Project"}, "values": {"gap_slope_with_pressure_meV_per_GPa": null, "gap_slope_with_log_volume_eV": null, "least_direct_gap_slope_with_log_volume_eV": -3.99, "hydrostatic_bulk_modulus_GPa": 49.8}, "ground_state": {"method": "r²SCAN", "program": "dft", "energy_above_hull_meV_per_atom": 0, "band_gap_eV": 3.78, "band_gap_with_spin_orbit_eV": 3.79, "magnetic_order": "none"}, "notes_on_the_results": {"notes": ["With 2% less and more volume (steps of 0.02 in ln V), and the shape and atoms relaxed, the pressure changes by +1.06 and −0.93 GPa, which is a bulk modulus of 49.8 GPa. Each 1% of volume changes a by 0.17%, b by 0.05% and c by 0.78%.", "The r²SCAN gap changes by +58 meV when squeezed and by −68 meV when stretched. Those make no single slope. The squeezed side alone gives a dE/d ln V of −2.88 eV and the stretched side −3.42, and neither counts as a result.", "The least direct gap changes by +78 meV when squeezed and by −81 meV when stretched, so its dE/d ln V is −3.99 eV and its dE/dP is 80.1 meV per GPa."]}, "run_times": {"this_property": ["r²SCAN relaxation in a fixed cell, 6 runs (28 atoms, 120 k-points): from 14 s (2 steps) to 27 s (5 steps) on 16 vCPUs (AMD EPYC), summing to 2.1 min.", "r²SCAN single point with band energies, 3 runs (28 atoms, 36 k-points, bands at 47 k-points): 9 to 12 s each on 16 vCPUs (AMD EPYC), summing to 32 s.", "Together these used 43 vCPU-minutes."]}}